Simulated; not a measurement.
{"formula": "Y2TiMoO8", "space_group": "I-4", "property": "dielectric response", "method": {"name": "r²SCAN perturbation theory, at 0 K", "program": "dft", "known_error": "In our tests against measurements, in r²SCAN, electronic permittivities under 5, in transition metals' compounds, were typically 10% off (4 crystals), and static ones under 20 were 4% off (85, mostly measured at room temperature)."}, "notes": ["The indices and the reflectance, at normal incidence, hold well below the gap and above the vibrations, and the polarisability is by Clausius and Mossotti's relation. A single permittivity is a mean over directions, and the single index and the reflectance follow from the mean electronic permittivity. The principal indices are listed lowest first, and the birefringence is their spread.", "Tensors have x along a and y in the plane of a and b, and a Born tensor is that of the atom at its site's listed position, with a row for each direction of the field. An element's sites are numbered in the structure's order.", "The listed frequencies are harmonic, at Γ and transverse, with each degenerate set given once. Stability away from Γ wasn't calculated.", "The remaining notes are on the crystal's structure and ground state.", "The gap in r²SCAN is typically 20 to 30% too narrow, by our tests."], "caution": "Some of these results are doubtful; see the notes after them.", "structure": {"cell": {"a": 5.138, "c": 11.02}, "sites": [["Y", "2a", 0, 0, 0], ["Y", "2c", 0, 0.5, 0.25], ["Ti", "2b", 0, 0, 0.5], ["Mo", "2d", 0, 0.5, 0.75], ["O", "8g", 0.1613, 0.2517, 0.834], ["O", "8g", 0.1695, 0.7467, 0.4114]], "relaxed_in": "r²SCAN", "starting_structure": "a guess, made by putting other elements into another crystal's structure, and relaxing or resizing it with learned potentials"}, "values": {"static_permittivity": 17.1, "electronic_permittivity": 4.61, "ionic_permittivity": 12.5, "refractive_index": 2.15, "principal_refractive_indices": [2.1, 2.171, 2.171], "birefringence": 0.071, "reflectance_below_the_gap": 0.133, "electronic_polarisability_Å3_per_formula_unit": 19.0, "static_permittivity_tensor": [[18.9, 0, 0], [0, 18.9, 0], [0, 0, 13.5]], "electronic_permittivity_tensor": [[4.71, 0, 0], [0, 4.71, 0], [0, 0, 4.41]], "born_charges_e": [{"site": "Y1", "mean": 4.37, "tensor": [[4.48, -0.37, 0], [0.37, 4.48, 0], [0, 0, 4.15]]}, {"site": "Y2", "mean": 4.32, "tensor": [[4.49, -0.1, 0], [0.1, 4.49, 0], [0, 0, 3.97]]}, {"site": "Ti", "mean": 4.33, "tensor": [[4.37, 0.21, 0], [-0.21, 4.37, 0], [0, 0, 4.23]]}, {"site": "Mo", "mean": 5.47, "tensor": [[5.75, 0.35, 0], [-0.35, 5.75, 0], [0, 0, 4.92]]}, {"site": "O1", "mean": -2.17, "tensor": [[-1.92, 0.98, -0.46], [1.0, -2.68, 0.88], [-0.33, 0.89, -1.91]]}, {"site": "O2", "mean": -2.45, "tensor": [[-2.27, 0.76, 0.45], [0.78, -2.67, -0.61], [0.3, -0.77, -2.4]]}], "infrared_active_frequencies_cm-1": [106, 135, 166, 196, 198, 212, 235, 242, 331, 353, 354, 433, 434, 470, 620, 623, 780, 804], "permittivity_that_each_adds": [0.14, 2.1, 1.76, 1.39, 0.02, 0.33, 1.64, 1.77, 0.29, 0.0, 0.56, 0.02, 0.08, 0.32, 1.04, 0.47, 0.49, 0.09], "other_optical_frequencies_cm-1": [241, 290, 328, 517, 731, 882], "highest_polar_longitudinal_frequency_cm-1": 888}, "ground_state": {"method": "r²SCAN", "program": "dft", "energy_above_hull_meV_per_atom": 0, "magnetic_order": "none"}, "notes_on_the_results": {"notes": ["Of the 12.5 that the ions add to the mean permittivity, 2.10 comes from the vibration at 135 cm⁻¹ (kinetic energy 55% O, 24% Mo and 19% Y), 1.77 from that at 242 cm⁻¹ (35% O, 33% Y and 32% Ti) and 1.76 from that at 166 cm⁻¹ (57% Y and 39% O). The lowest vibration that adds 0.1 or more is at 106 cm⁻¹ (51% Mo, 27% O and 17% Y), and adds 0.14. The polar vibrations' mean frequency, weighted by what each adds and taken over inverse squares, is 201 cm⁻¹.", "The lowest optical vibration's kinetic energy is 51% Mo, 27% O and 17% Y, and the highest one's 100% O.", "In this method a strain lowers the structure's energy, so it is mechanically unstable, and these values are for it undistorted."]}, "run_times": {"this_property": ["r²SCAN DFPT Γ-point phonons, permittivity and Born charges with their ground state (12 atoms, 128 k-points, further k-points of its own for the field's response): 25 s on 16 vCPUs (AMD EPYC)."]}}